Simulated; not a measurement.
{"formula": "EuPtH6", "space_group": "R-3m", "property": "Mössbauer parameters", "of": {"nucleus": "151Eu"}, "method": {"name": "r²SCAN", "program": "dft", "known_error": "In our tests its isomer shifts missed 26 measured ones by 1.3 mm/s on average, of a range of 14."}, "notes": ["The parameters are for atoms at rest. Velocities are for the γ ray of 21.54 keV. The coupling is eQVzz, for the ground level's tabulated quadrupole moment Q of +903 mb (Stone, IAEA, INDC(NDS)-0833, 2021).", "The isomer shift is against EuF₃, from the density at the nucleus by a straight line that is fitted to the measured shifts of 26 sites. It spreads the shifts of Eu(II) about half as widely again as they are measured. For Eu(III) it has held only in oxides and a fluoride. Beside Cl and Br, r²SCAN left that ion partly divalent, and its shift 4 mm/s too low. We haven't compared this nucleus's calculated couplings with measured ones.", "Spin–orbit coupling is left out, which can move the gradients at and beside Eu and Pt. In our tests it moved some heavy elements' by next to nothing, and Bi's in Bi₂Se₃ by over half.", "The gradients are those of the magnetic state, whose order, uneven filling of the orbitals or slight distortion can give a site a gradient or an asymmetry that the structure's symmetry forbids.", "In a metal, Eu that is really trivalent or of intermediate valence can come out too nearly divalent, with a shift that is several mm/s too low.", "The remaining notes are on the crystal's structure and ground state.", "r²SCAN can make the volume of a compound of divalent Eu 5% too small.", "r²SCAN can choose the wrong magnetic order in a metal."], "caution": "The crystal's structure or ground state is in some doubt; see the notes after the results.", "values": {"sites": {"Eu": {"isomer_shift_mm_per_s": -13.6, "quadrupole_coupling_mm_per_s": 5.17, "Vzz_1e21_V_per_m2": 4.11, "asymmetry": 0, "Vzz_axis": "along c"}}}, "structure": {"cell": {"a": 4.742, "c": 12.27}, "sites": [["Eu", "3a", 0, 0, 0], ["Pt", "3b", 0, 0, 0.5], ["H", "18h", 0.165, 0.835, 0.4255]], "relaxed_in": "r²SCAN", "starting_structure": "a guess, made by putting other elements into another crystal's structure, and relaxing or resizing it with learned potentials"}, "ground_state": {"method": "r²SCAN", "program": "dft", "energy_above_hull_meV_per_atom": 0, "magnetic_order": "ferromagnetic", "kind_of_order_is_decided_in_this_method": false}, "notes_on_the_results": {"notes": ["No hyperfine field is given, since in our tests at Eu and Gd its contact part was 3 to 8 times the whole measured field.", "The remaining notes are on the crystal's structure and ground state.", "The magnetic order is undecided, since the lowest states are too close to rank with confidence.", "r²SCAN puts europium's filled 4f states too high, which often closes a gap, and then makes its magnetic order unreliable. In that functional the crystal's electrons nearly fill whole bands, so the real one may well be a semiconductor.", "Spin–orbit coupling takes the ground state's density of states at the Fermi level from 0.04 to 0.23 per eV per atom."]}, "run_times": {"this_property": ["r²SCAN single point with electric field gradients, 2 runs (8 atoms, spin-polarised): 16 s (17×17×17 k-mesh) and 19 s (2,646 k-points) on 16 vCPUs."]}}